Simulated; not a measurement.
{"material": "amorphous Ta₀.₆Si₀.₄O₂.₃ on Ge", "family": "amorphous insulators on silicon, germanium and other cubic channels", "design": {"channel": "Ge", "host": "Ta", "guest": "Si", "share": 0.4, "nitrogen": 0}, "what": "one cell of amorphous Ta₀.₆Si₀.₄O₂.₃", "formula": "Ta18O69Si12", "method": "Quenched from the melt with the learned potential PET-MAD, which also gave the vibrations, and relaxed with its cell in r²SCAN (our DFT code). The gap with vibrations is from one snapshot, so its difference from the gap at rest is noisy. A gap is at Γ. It passes over one filled level for every 20 anions, and up to as many empty ones that are spread over fewer than ten atoms. The optical permittivity is from r²SCAN in VASP.", "check_against_measurements": {"summary": "This method failed its check, against internal photoemission from one group on 12 channels and photoemission from seven groups on silicon. Between channels, a change in the insulator's conduction edge over the channel's valence edge was 0.68 eV off (root mean square), where 0.5 was allowed and predicting no change gives 0.70. A change of insulator was 0.69 eV off for electrons, against 0.64, and 0.87 for holes, against 0.92. Without silica, both were about twice as far off as predicting no change. Against internal photoemission, the conduction edges of insulators other than silica lay 0.5 eV too low on silicon, on average, and 0.5 eV too high on germanium. Barriers for holes were 0.7 eV too high on average, and Al₂O₃'s and HfO₂'s on silicon 0.9 to 2.3 eV too high. Nine of the alloy channels weren't compared, SiGe among them. The channel's gap, which the barrier for electrons subtracts, is unchecked, as are the density, the permittivity and the bonds.", "properties": {}}, "caveats": ["By our own rule, a cell is partly crystallised if its cations' strongest Bragg peak is over half a perfect crystal's. Glassy ones have 0.15 to 0.4 of it, and some lie between.", "The hybrid's gaps of these glasses can miss those of real films by about 2 eV either way. Silica's is 9.9 eV against a measured 8.9 (Afanas'ev and Stesmans, 2000)."], "quench_ps": 13.8, "partly_crystallised": false, "density_g_cm3": 4.966, "optical_permittivity_zz": 3.155, "gap_ev": {"r2scan": 4.362, "hse06": 5.41, "dielectric_dependent_pbe0": 6.826, "dielectric_dependent_pbe0_with_vibrations": 6.412}, "cations": {"Si": {"anions_around": 4.0, "median_bond_angstrom": 1.621}, "Ta": {"anions_around": 5.222, "median_bond_angstrom": 1.917}}, "largest_force_left_ev_angstrom": 0.023, "structure_from_learned_potential": {"lattice_angstrom": [[11.56, 0.0, 0.0], [0.0, 11.56, 0.0], [0.0, 0.0, 11.56]], "sites_fractional": [["Si", 0.153, 0.0618, 0.6003], ["Si", 0.5407, 0.786, 0.181], ["Si", 0.7649, 0.3788, 0.918], ["Ta", 0.4533, 0.5701, 0.7013], ["Ta", 0.0542, 0.6436, 0.2449], ["O", 0.3871, 0.5194, 0.3373], ["O", 0.2999, 0.9146, 0.1013], ["Ta", 0.7936, 0.1137, 0.2323], ["O", 0.8316, 0.5631, 0.6139], ["O", 0.2751, 0.996, 0.5928], ["O", 0.0412, 0.0572, 0.0684], ["O", 0.7253, 0.7725, 0.5926], ["O", 0.6099, 0.5334, 0.0748], ["Si", 0.4199, 0.9772, 0.0657], ["O", 0.3975, 0.1609, 0.753], ["O", 0.0387, 0.7487, 0.7032], ["O", 0.8172, 0.2309, 0.6758], ["O", 0.9787, 0.3831, 0.5427], ["O", 0.8259, 0.4226, 0.7963], ["O", 0.6157, 0.1051, 0.8143], ["O", 0.4543, 0.1023, 0.4008], ["O", 0.0743, 0.775, 0.1229], ["Si", 0.7406, 0.6556, 0.6707], ["O", 0.8851, 0.0006, 0.3045], ["Ta", 0.0793, 0.8803, 0.7992], ["O", 0.7854, 0.9799, 0.6883], ["Ta", 0.9285, 0.1589, 0.0156], ["Ta", 0.8435, 0.3993, 0.6339], ["O", 0.4317, 0.0407, 0.9433], ["O", 0.2216, 0.626, 0.231], ["O", 0.0103, 0.2977, 0.9693], ["O", 0.2878, 0.355, 0.7474], ["O", 0.4644, 0.9485, 0.7433], ["O", 0.9514, 0.8254, 0.891], ["O", 0.0423, 0.7701, 0.3573], ["Ta", 0.4697, 0.1975, 0.2622], ["Ta", 0.1769, 0.6825, 0.6421], ["O", 0.0909, 0.5718, 0.562], ["O", 0.9816, 0.5943, 0.889], ["O", 0.5447, 0.869, 0.294], ["Ta", 0.3628, 0.3904, 0.4379], ["O", 0.6257, 0.3811, 0.917], ["O", 0.6312, 0.0968, 0.2757], ["O", 0.1873, 0.4588, 0.9198], ["Ta", 0.778, 0.1152, 0.7817], ["Ta", 0.6908, 0.3745, 0.3756], ["Ta", 0.5055, 0.4113, 0.0337], ["O", 0.7941, 0.6967, 0.7905], ["Ta", 0.5585, 0.979, 0.406], ["O", 0.8326, 0.4536, 0.0183], ["O", 0.6658, 0.726, 0.1819], ["Si", 0.0768, 0.4647, 0.4762], ["O", 0.8931, 0.6349, 0.2143], ["O", 0.9071, 0.8902, 0.5114], ["O", 0.7012, 0.9758, 0.4837], ["O", 0.4327, 0.4918, 0.562], ["O", 0.778, 0.2486, 0.3467], ["Ta", 0.3693, 0.8678, 0.6361], ["Ta", 0.1364, 0.9196, 0.101], ["O", 0.1865, 0.1908, 0.6405], ["O", 0.7144, 0.3922, 0.5353], ["O", 0.4241, 0.5037, 0.8564], ["O", 0.8096, 0.6869, 0.0065], ["O", 0.6204, 0.5839, 0.6935], ["O", 0.2666, 0.762, 0.5362], ["Si", 0.7828, 0.8997, 0.572], ["O", 0.1166, 0.9656, 0.2604], ["Ta", 0.0319, 0.4632, 0.9756], ["O", 0.5435, 0.2997, 0.1459], ["O", 0.7253, 0.4901, 0.2735], ["O", 0.8942, 0.2272, 0.1656], ["O", 0.2336, 0.8243, 0.7473], ["O", 0.9052, 0.0675, 0.87], ["O", 0.435, 0.6992, 0.1969], ["O", 0.4243, 0.084, 0.1582], ["O", 0.0378, 0.5164, 0.3544], ["O", 0.0862, 0.0423, 0.4791], ["O", 0.3397, 0.2825, 0.3048], ["Ta", 0.7538, 0.5972, 0.1303], ["Si", 0.3113, 0.4117, 0.8725], ["Si", 0.3151, 0.2402, 0.6732], ["O", 0.2027, 0.4027, 0.465], ["O", 0.5195, 0.8785, 0.0768], ["O", 0.7924, 0.2392, 0.9192], ["O", 0.5367, 0.3285, 0.3773], ["O", 0.0682, 0.0078, 0.6996], ["O", 0.4755, 0.893, 0.5123], ["O", 0.4488, 0.728, 0.6872], ["Si", 0.8876, 0.7012, 0.8924], ["Si", 0.3546, 0.5861, 0.2173], ["O", 0.7903, 0.0628, 0.0811], ["Si", 0.4792, 0.0666, 0.8148], ["O", 0.3768, 0.3257, 0.9614], ["Ta", 0.0117, 0.9299, 0.3835], ["O", 0.2783, 0.5864, 0.7181], ["O", 0.0568, 0.5154, 0.1179], ["O", 0.3841, 0.4979, 0.1124], ["O", 0.3796, 0.2717, 0.5543], ["O", 0.1541, 0.9266, 0.9329]]}, "structure_after_r2scan": {"lattice_angstrom": [[11.336, -0.117, 0.254], [-0.117, 11.646, 0.256], [0.254, 0.256, 11.914]], "sites_fractional": [["Si", 0.1591, 0.053, 0.5968], ["Si", 0.5293, 0.8021, 0.1947], ["Si", 0.7646, 0.3695, 0.9122], ["Ta", 0.4485, 0.5672, 0.6859], ["Ta", 0.0495, 0.645, 0.239], ["O", 0.3975, 0.5167, 0.3252], ["O", 0.3008, 0.9297, 0.0814], ["Ta", 0.8011, 0.115, 0.2345], ["O", 0.8363, 0.5671, 0.6108], ["O", 0.2865, 0.9974, 0.6093], ["O", 0.0359, 0.0524, 0.0577], ["O", 0.7349, 0.7766, 0.6034], ["O", 0.6113, 0.5296, 0.0892], ["Si", 0.4247, 0.9993, 0.0727], ["O", 0.3973, 0.1565, 0.7515], ["O", 0.0323, 0.7432, 0.7001], ["O", 0.832, 0.2332, 0.6741], ["O", 0.9894, 0.3965, 0.5497], ["O", 0.8115, 0.4203, 0.7875], ["O", 0.6197, 0.1035, 0.7978], ["O", 0.449, 0.092, 0.4119], ["O", 0.0766, 0.7751, 0.1194], ["Si", 0.7436, 0.6532, 0.6713], ["O", 0.8999, 0.0106, 0.3074], ["Ta", 0.0725, 0.8694, 0.7956], ["O", 0.7955, 0.9852, 0.6752], ["Ta", 0.9242, 0.1562, 0.0073], ["Ta", 0.8447, 0.4036, 0.6319], ["O", 0.4515, 0.0673, 0.9542], ["O", 0.2183, 0.6189, 0.2317], ["O", 0.0178, 0.2893, 0.964], ["O", 0.272, 0.3337, 0.7655], ["O", 0.4525, 0.9434, 0.7751], ["O", 0.9367, 0.8134, 0.8842], ["O", 0.0426, 0.7709, 0.3444], ["Ta", 0.4627, 0.1935, 0.2792], ["Ta", 0.1747, 0.687, 0.6315], ["O", 0.0939, 0.5989, 0.5311], ["O", 0.9815, 0.5883, 0.8879], ["O", 0.5215, 0.8618, 0.3155], ["Ta", 0.3679, 0.3963, 0.4399], ["O", 0.624, 0.3819, 0.9317], ["O", 0.6316, 0.0942, 0.2857], ["O", 0.1867, 0.459, 0.9223], ["Ta", 0.7871, 0.111, 0.7728], ["Ta", 0.6942, 0.3732, 0.3783], ["Ta", 0.5041, 0.4069, 0.0486], ["O", 0.7841, 0.6743, 0.7958], ["Ta", 0.5615, 0.9751, 0.4124], ["O", 0.8449, 0.4305, 0.0026], ["O", 0.6582, 0.7446, 0.1902], ["Si", 0.0782, 0.4812, 0.4685], ["O", 0.8849, 0.6437, 0.2147], ["O", 0.9192, 0.8898, 0.505], ["O", 0.7122, 0.9703, 0.4751], ["O", 0.4406, 0.5005, 0.544], ["O", 0.781, 0.2533, 0.3363], ["Ta", 0.3754, 0.8695, 0.6579], ["Ta", 0.135, 0.9221, 0.0875], ["O", 0.1826, 0.1815, 0.6393], ["O", 0.7226, 0.389, 0.5309], ["O", 0.417, 0.4946, 0.8308], ["O", 0.8017, 0.67, 0.0081], ["O", 0.6185, 0.5812, 0.6802], ["O", 0.2759, 0.7809, 0.5427], ["Si", 0.7926, 0.9026, 0.5675], ["O", 0.125, 0.9654, 0.2444], ["Ta", 0.0245, 0.4592, 0.9815], ["O", 0.54, 0.2992, 0.1601], ["O", 0.7167, 0.4988, 0.2819], ["O", 0.8992, 0.2262, 0.1546], ["O", 0.2297, 0.8094, 0.7522], ["O", 0.9046, 0.0618, 0.8684], ["O", 0.4282, 0.7064, 0.189], ["O", 0.4148, 0.0928, 0.1706], ["O", 0.0253, 0.5157, 0.35], ["O", 0.1132, 0.029, 0.4722], ["O", 0.3354, 0.279, 0.3216], ["Ta", 0.7377, 0.6142, 0.1474], ["Si", 0.3074, 0.4038, 0.8738], ["Si", 0.3079, 0.2354, 0.6798], ["O", 0.2061, 0.4211, 0.4604], ["O", 0.5239, 0.9043, 0.0988], ["O", 0.789, 0.2307, 0.9105], ["O", 0.5376, 0.3212, 0.3847], ["O", 0.0637, 0.993, 0.6896], ["O", 0.4947, 0.9043, 0.5426], ["O", 0.4478, 0.7248, 0.6939], ["Si", 0.8787, 0.6853, 0.891], ["Si", 0.3545, 0.5857, 0.213], ["O", 0.7868, 0.0606, 0.0923], ["Si", 0.4799, 0.0697, 0.8198], ["O", 0.3778, 0.3327, 0.9696], ["Ta", 0.0273, 0.9301, 0.3758], ["O", 0.2699, 0.5753, 0.6906], ["O", 0.0459, 0.5202, 0.1152], ["O", 0.3813, 0.5033, 0.1091], ["O", 0.3743, 0.2842, 0.5647], ["O", 0.1443, 0.9184, 0.9235]]}, "run_times": ["r²SCAN and HSE06 on the channel's crystal in our DFT code (8 atoms): 44 s on 16 vCPUs (Intel Xeon).", "melt, quench and vibrations of the glass with PET-MAD, 6 runs (99 atoms): 1,942 to 2,043 s each on 4 vCPUs (AMD EPYC).", "r²SCAN relaxation of the glass in our DFT code, 6 runs (99 atoms): 217 to 488 s each on 16 vCPUs (AMD EPYC, Intel Xeon).", "levels of the glass in our DFT code, once with HSE06 and twice with dielectric-dependent PBE0, 6 runs (99 atoms): 219 to 528 s each on 16 vCPUs (AMD EPYC, Intel Xeon).", "melt and quench of the insulator on the channel with PET-MAD, 10 runs (236 atoms): 1,180 to 1,805 s each on 16 vCPUs (AMD EPYC).", "r²SCAN relaxation of the stack in our DFT code, 10 runs (236 atoms): 239 to 751 s each on 16 vCPUs (AMD EPYC, Intel Xeon)."]}